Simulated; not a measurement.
{"material": "amorphous Ta₆₁Ti₂₆La₁₃ oxide", "nominal_atomic_percent": {"La": 4.01, "O": 69.14, "Ta": 18.83, "Ti": 8.02}, "how_its_cells_were_made": "The learned potential PET-MAD-S 1.6 cooled 6 melts of about 99 atoms (starting temperature 3800 to 4400 K) at 85 to 97 K/ps, with its pressure corrected to DFT's, to 45% of their starting temperature, and then to 300 K in a few ps. VASP, in r²SCAN+rVV10 without spin, then relaxed each glass's atoms and volume at 0 K. Springs kept the hot anions from pairing. So fast a quench leaves more disorder than a real glass has, and the composition may really crystallise or unmix.", "cell": "Number 3 of 6. One cell's values scatter about the glass's.", "atoms_in_the_cell": {"La": 4, "O": 67, "Ta": 18, "Ti": 8}, "structure": {"method": "A learned potential's quench, last relaxed in r²SCAN+rVV10 by our DFT code.", "cubic_cell_side_angstrom": 10.996, "positions_angstrom": {"La": [[8.77, 2.08, 3.62], [8.21, 10.99, 8.59], [5.46, 4.32, 8.98], [3.8, 7.87, 10.67]], "O": [[2.0, 8.86, 9.48], [7.05, 5.68, 3.16], [4.78, 10.09, 10.26], [2.3, 0.68, 9.7], [1.28, 1.34, 6.59], [1.0, 9.55, 5.82], [6.45, 4.0, 5.1], [7.52, 4.63, 9.95], [10.45, 0.47, 4.48], [6.99, 2.79, 7.5], [6.05, 10.97, 7.96], [8.45, 5.94, 5.27], [5.34, 10.61, 2.08], [10.22, 0.49, 10.16], [9.64, 4.41, 3.14], [2.12, 7.87, 1.2], [9.39, 4.86, 7.84], [6.39, 5.67, 7.33], [6.6, 8.0, 5.68], [9.07, 9.9, 6.43], [0.43, 5.3, 9.53], [2.32, 3.13, 4.95], [10.89, 6.47, 2.62], [4.48, 2.01, 9.7], [8.31, 7.15, 1.69], [10.26, 1.11, 1.85], [9.17, 8.05, 4.06], [4.69, 6.24, 5.0], [0.95, 2.59, 0.06], [4.92, 10.12, 4.91], [4.23, 3.94, 6.44], [3.28, 10.2, 7.74], [4.47, 1.77, 4.23], [10.58, 9.0, 10.93], [9.27, 3.23, 5.57], [9.43, 2.86, 9.42], [2.05, 0.56, 3.41], [9.68, 1.32, 7.29], [6.07, 8.17, 0.51], [9.11, 6.83, 10.11], [8.06, 9.8, 1.36], [6.63, 1.76, 2.58], [7.81, 9.21, 9.91], [1.32, 10.7, 0.93], [0.35, 10.18, 8.14], [4.67, 6.21, 1.35], [3.4, 4.22, 10.55], [1.94, 6.15, 4.19], [1.14, 7.17, 7.63], [1.93, 4.79, 6.59], [7.5, 10.38, 3.92], [2.05, 5.22, 1.49], [3.31, 2.44, 1.41], [4.12, 1.63, 7.12], [1.04, 3.12, 2.82], [3.11, 8.43, 3.69], [5.65, 3.78, 0.78], [2.2, 3.34, 8.61], [3.46, 6.19, 8.96], [6.86, 0.83, 10.76], [10.2, 4.36, 0.51], [5.75, 8.07, 3.25], [3.78, 4.21, 3.3], [3.37, 8.09, 6.33], [0.38, 9.17, 3.01], [6.8, 1.33, 5.18], [8.49, 2.7, 1.06]], "Ta": [[3.93, 4.48, 1.34], [10.86, 0.07, 6.25], [1.95, 8.88, 7.33], [2.82, 2.22, 3.29], [1.8, 5.56, 8.36], [8.87, 3.11, 7.31], [4.44, 0.28, 8.74], [6.34, 10.11, 0.62], [10.14, 2.11, 0.11], [9.34, 5.02, 9.75], [8.03, 9.06, 5.07], [2.58, 2.69, 6.86], [0.89, 10.28, 10.08], [1.55, 7.71, 2.89], [8.88, 6.15, 3.45], [0.33, 4.64, 2.0], [8.88, 8.39, 0.23], [3.21, 5.06, 4.98]], "Ti": [[6.6, 5.87, 5.64], [4.51, 8.35, 4.86], [6.76, 2.32, 0.92], [0.54, 10.93, 2.55], [5.77, 0.33, 3.86], [5.73, 2.62, 5.87], [2.7, 2.42, 10.38], [6.29, 7.0, 2.04]]}}, "density": {"method": "The volume that VASP's r²SCAN+rVV10 gave after the learned potential's quench.", "known_error": "It was 4% from the measured density (root mean square) in 45 oxide glasses and dense films.", "g_per_cm3": 6.58}, "thermal_conductivity": {"method": "Calculated by the harmonic theory of Allen and Feldman, in r²SCAN+rVV10 without spin, by our plane-wave PAW DFT code. That relaxed the cell's atoms again at its volume, to 0.003 eV/Å, and found its force constants by perturbation theory, at 500 eV and Γ. They were interpolated to 4×4×4 wavevectors, with the long-ranged forces of the Born charges. A mode's diffusivity sums its couplings to the others by the heat flux, and we gave that sum's delta function a Gaussian's standard deviation of 1.1 meV, which is four spacings of the lower half of the modes. The modes have Bose–Einstein statistics, and the structure is frozen at every temperature. Anharmonicity, the long free paths of sound waves, any electrons' heat and a film's interfaces are left out.", "known_error": "It usually reads low, and it failed its check on films. For about 55 bulk oxide glasses at room temperature, it gave a median 0.8 of the measured value, and 0.65 to 1.1 for eight in ten. About a quarter of those were measured as diffusivities, which we multiplied by our own heat capacities. For 19 oxide and nitride films the median was 0.8 too, but that range was 0.5 to 1.6, and it predicted the changes between one laboratory's films no better than assuming none. In–Zn and In–Ga–Zn oxides read 0.45 to 0.75, and no oxide of Hf or Zr could be checked. Other temperatures are nearly unchecked, and the cold values can be much lower still, as Si₃N₄'s was at 100 K.", "at_300_k_w_per_m_k": 0.706, "along_x_y_and_z_at_300_k_w_per_m_k": [0.646, 0.759, 0.713], "by_temperature_w_per_m_k": {"100 K": 0.367, "150 K": 0.495, "200 K": 0.588, "250 K": 0.656, "300 K": 0.706, "400 K": 0.772, "500 K": 0.811, "600 K": 0.835}}, "dielectric_response": {"method": "Perturbation theory in r²SCAN+rVV10 by our DFT code, on a shifted 2×2×2 mesh, with the ions' part from the harmonic modes at Γ. One soft mode can dominate that part in a cell.", "known_error": "These weren't themselves checked against measurements. In 356 oxide cells both constants were a median 2% above those of a method in VASP, whose static constant erred by about 25% against measured oxides. That one was 1.6 to 1.8 times too high for five of nine films with much La or Zr, and only 0.4 to 0.6 of the four highest measured constants, those of Nb₂O₅, SrTa₂O₆, LaLuO₃ and a bismuth borate.", "electronic_dielectric_constant": 4.42, "static_dielectric_constant": 22.8, "mean_born_charges_e": {"La": 4.54, "O": -2.51, "Ta": 6.09, "Ti": 5.05}}, "run_times": ["r²SCAN+rVV10 relaxation, perturbation theory with a field and Allen–Feldman sums in our DFT code (97 atoms): 599 s on 16 vCPUs (AMD EPYC)."]}